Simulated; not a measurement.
{"series": "On fluorinated α-Al₂O₃(0001), with 10.2 F per nm², ZnL₂ hands one L to one Al atom, and leaves with one of the surface's halogen atoms", "what_changes": "the ligand L", "about": "These values are gathered from the members' own records, and the series may have further members that aren't given here. A pair of members is compared in the methods that have both. The methods disagree on it if two put it in opposite orders, each by more than any stated margin, and it's otherwise too close to tell if one is within that margin. Signs are counted likewise. A percentage is null where the mean size is within the margin. Agreement between methods doesn't show that they're right.", "quantities": [{"quantity": "the barrier from the lowest earlier minimum on the surface to the saddle, in eV", "methods_and_checks": ["A model of a step in thermal atomic layer etching. Materials and reagents are varied systematically, so this pair needn't be a known or workable etch. A star marks what is bound to the surface. Each gas is the one written molecule, though some would condense or form dimers, as those of Al and Ga do strongly. Plane-wave PAW DFT on slabs in the DFT code, with no zero-point terms. A learned potential proposed the structures, r²SCAN+rVV10 converged them, and any other method is a single point on those. This sort missed our check against the temperatures at which chlorosilanes begin to exchange Cl for F on fluoride powders, which tests only an order. Over 14 cases, the path's highest point over the free reagent in r²SCAN+rVV10 put 16 of 22 like pairs (73%) in the measured order, where the mark was 75% and chance gives 50%. No other reagent or sort of surface was tested. Si(CH₃)₄, which doesn't react, lay above SiCl₄ on 5 of the 5 fluorides that have both values, where the mark was 5 of 6. No single step's measured barrier was found. RPBE has no dispersion term, so can put a state that dispersion binds, as it does a large adsorbed molecule, far too high. The methods' agreement is therefore also counted without it. A search with twice the effort and another seed led DFT to a highest saddle or a product over 0.1 eV lower in 8 of 28 repeated cases (by up to 1.19 eV), and to another sort of outcome in 3. On bare oxides alone, it found a lower one in 4 of 7. "], "members": [{"member": "CH₃", "note": "F* + Zn(CH₃)₂ → CH₃* + ZnF(CH₃). Zn goes to a terminal F of the same Al atom. In r²SCAN+rVV10 this path's own products lie 1.2 eV above the saddle. It's on the prepared surface, which can rebuild to a lower form. Its own record lists a doubt.", "r²SCAN+rVV10": 0.1, "HSE06-D3(BJ)": 0.1, "rev-vdW-DF2": 0.11, "RPBE": 0.18, "ωB97M-V": 0.09}, {"member": "C₂H₅", "note": "F* + Zn(C₂H₅)₂ → C₂H₅* + ZnF(C₂H₅). Zn goes to a terminal F of the same Al atom. In r²SCAN+rVV10 this path's own products lie 1.2 eV above the saddle. It's on the prepared surface, which can rebuild to a lower form. Its own record lists a doubt.", "r²SCAN+rVV10": 0.06, "HSE06-D3(BJ)": 0.04, "rev-vdW-DF2": 0.05, "RPBE": -0.05, "ωB97M-V": 0.04}], "agreement": {"margin": 0.03, "all methods but RPBE": {"on_each_member's_sign": {"agree": 2, "disagree": 0}, "on_each_pair's_order": {"agree": 1, "disagree": 0}}, "all methods": {"on_each_member's_sign": {"agree": 1, "disagree": 1}, "on_each_pair's_order": {"agree": 1, "disagree": 0}}, "HSE06-D3(BJ) against r²SCAN+rVV10": {"on_each_member's_sign": {"agree": 2, "disagree": 0}, "on_each_pair's_order": {"agree": 1, "disagree": 0}, "mean_difference": -0.01, "mean_absolute_difference_as_percent_of_the_mean_size": 12.5, "mean_absolute_difference_in_changes_between_members_as_percent_of_their_mean_size": 50.0}, "rev-vdW-DF2 against r²SCAN+rVV10": {"on_each_member's_sign": {"agree": 2, "disagree": 0}, "on_each_pair's_order": {"agree": 1, "disagree": 0}, "mean_difference": 0.0, "mean_absolute_difference_as_percent_of_the_mean_size": 12.5, "mean_absolute_difference_in_changes_between_members_as_percent_of_their_mean_size": 50.0}, "ωB97M-V against r²SCAN+rVV10": {"on_each_member's_sign": {"agree": 2, "disagree": 0}, "on_each_pair's_order": {"agree": 1, "disagree": 0}, "mean_difference": -0.015, "mean_absolute_difference_as_percent_of_the_mean_size": 18.8, "mean_absolute_difference_in_changes_between_members_as_percent_of_their_mean_size": 25.0}, "RPBE against r²SCAN+rVV10": {"on_each_member's_sign": {"agree": 1, "disagree": 1}, "on_each_pair's_order": {"agree": 1, "disagree": 0}, "mean_difference": -0.015, "mean_absolute_difference_as_percent_of_the_mean_size": 118.8, "mean_absolute_difference_in_changes_between_members_as_percent_of_their_mean_size": 475.0}}}, {"quantity": "the largest rise on the whole way from the reactants to the products, any desorption included, in eV", "methods_and_checks": ["A model of a step in thermal atomic layer etching. Materials and reagents are varied systematically, so this pair needn't be a known or workable etch. A star marks what is bound to the surface. Each gas is the one written molecule, though some would condense or form dimers, as those of Al and Ga do strongly. Plane-wave PAW DFT on slabs in the DFT code, with no zero-point terms. A learned potential proposed the structures, r²SCAN+rVV10 converged them, and any other method is a single point on those. This sort missed our check against the temperatures at which chlorosilanes begin to exchange Cl for F on fluoride powders, which tests only an order. Over 14 cases, the path's highest point over the free reagent in r²SCAN+rVV10 put 16 of 22 like pairs (73%) in the measured order, where the mark was 75% and chance gives 50%. No other reagent or sort of surface was tested. Si(CH₃)₄, which doesn't react, lay above SiCl₄ on 5 of the 5 fluorides that have both values, where the mark was 5 of 6. No single step's measured barrier was found. RPBE has no dispersion term, so can put a state that dispersion binds, as it does a large adsorbed molecule, far too high. The methods' agreement is therefore also counted without it. A search with twice the effort and another seed led DFT to a highest saddle or a product over 0.1 eV lower in 8 of 28 repeated cases (by up to 1.19 eV), and to another sort of outcome in 3. On bare oxides alone, it found a lower one in 4 of 7. "], "members": [{"member": "CH₃", "note": "F* + Zn(CH₃)₂ → CH₃* + ZnF(CH₃). Zn goes to a terminal F of the same Al atom. In r²SCAN+rVV10 this path's own products lie 1.2 eV above the saddle. It's on the prepared surface, which can rebuild to a lower form. In r²SCAN+rVV10 it is the leaving molecule's desorption (with any later settling of the surface), after the exchange, from the most strongly bound state that a separate search found, into which no path was calculated. Along the path alone it's 1.25 eV. Its own record lists a doubt.", "r²SCAN+rVV10": 1.89, "HSE06-D3(BJ)": 1.79, "rev-vdW-DF2": 1.51, "RPBE": 0.84, "ωB97M-V": 1.85}, {"member": "C₂H₅", "note": "F* + Zn(C₂H₅)₂ → C₂H₅* + ZnF(C₂H₅). Zn goes to a terminal F of the same Al atom. In r²SCAN+rVV10 this path's own products lie 1.2 eV above the saddle. It's on the prepared surface, which can rebuild to a lower form. In r²SCAN+rVV10 it is the leaving molecule's desorption (with any later settling of the surface), after the exchange, from the most strongly bound state that a separate search found, into which no path was calculated. Along the path alone it's 1.25 eV. Its own record lists a doubt.", "r²SCAN+rVV10": 1.99, "HSE06-D3(BJ)": 1.89, "rev-vdW-DF2": 1.6, "RPBE": 0.81, "ωB97M-V": 1.94}], "agreement": {"margin": 0.03, "all methods but RPBE": {"on_each_member's_sign": {"agree": 2, "disagree": 0}, "on_each_pair's_order": {"agree": 1, "disagree": 0}}, "all methods": {"on_each_member's_sign": {"agree": 2, "disagree": 0}, "on_each_pair's_order": {"agree": 0, "disagree": 0, "too_close_to_tell": 1}}, "HSE06-D3(BJ) against r²SCAN+rVV10": {"on_each_member's_sign": {"agree": 2, "disagree": 0}, "on_each_pair's_order": {"agree": 1, "disagree": 0}, "mean_difference": -0.1, "mean_absolute_difference_as_percent_of_the_mean_size": 5.2, "mean_absolute_difference_in_changes_between_members_as_percent_of_their_mean_size": 0.0}, "rev-vdW-DF2 against r²SCAN+rVV10": {"on_each_member's_sign": {"agree": 2, "disagree": 0}, "on_each_pair's_order": {"agree": 1, "disagree": 0}, "mean_difference": -0.385, "mean_absolute_difference_as_percent_of_the_mean_size": 19.8, "mean_absolute_difference_in_changes_between_members_as_percent_of_their_mean_size": 10.0}, "ωB97M-V against r²SCAN+rVV10": {"on_each_member's_sign": {"agree": 2, "disagree": 0}, "on_each_pair's_order": {"agree": 1, "disagree": 0}, "mean_difference": -0.045, "mean_absolute_difference_as_percent_of_the_mean_size": 2.3, "mean_absolute_difference_in_changes_between_members_as_percent_of_their_mean_size": 10.0}, "RPBE against r²SCAN+rVV10": {"on_each_member's_sign": {"agree": 2, "disagree": 0}, "on_each_pair's_order": {"agree": 0, "disagree": 0, "too_close_to_tell": 1}, "mean_difference": -1.11, "mean_absolute_difference_as_percent_of_the_mean_size": 57.5, "mean_absolute_difference_in_changes_between_members_as_percent_of_their_mean_size": 130.0}}}, {"quantity": "the saddle's energy from the gas, in eV", "methods_and_checks": ["A model of a step in thermal atomic layer etching. Materials and reagents are varied systematically, so this pair needn't be a known or workable etch. A star marks what is bound to the surface. Each gas is the one written molecule, though some would condense or form dimers, as those of Al and Ga do strongly. Plane-wave PAW DFT on slabs in the DFT code, with no zero-point terms. A learned potential proposed the structures, r²SCAN+rVV10 converged them, and any other method is a single point on those. This sort missed our check against the temperatures at which chlorosilanes begin to exchange Cl for F on fluoride powders, which tests only an order. Over 14 cases, the path's highest point over the free reagent in r²SCAN+rVV10 put 16 of 22 like pairs (73%) in the measured order, where the mark was 75% and chance gives 50%. No other reagent or sort of surface was tested. Si(CH₃)₄, which doesn't react, lay above SiCl₄ on 5 of the 5 fluorides that have both values, where the mark was 5 of 6. No single step's measured barrier was found. RPBE has no dispersion term, so can put a state that dispersion binds, as it does a large adsorbed molecule, far too high. The methods' agreement is therefore also counted without it. A search with twice the effort and another seed led DFT to a highest saddle or a product over 0.1 eV lower in 8 of 28 repeated cases (by up to 1.19 eV), and to another sort of outcome in 3. On bare oxides alone, it found a lower one in 4 of 7. "], "members": [{"member": "CH₃", "note": "F* + Zn(CH₃)₂ → CH₃* + ZnF(CH₃). Zn goes to a terminal F of the same Al atom. In r²SCAN+rVV10 this path's own products lie 1.2 eV above the saddle. It's on the prepared surface, which can rebuild to a lower form. Its own record lists a doubt.", "r²SCAN+rVV10": -0.59, "HSE06-D3(BJ)": -0.57, "rev-vdW-DF2": -0.33, "RPBE": 0.4, "ωB97M-V": -0.55}, {"member": "C₂H₅", "note": "F* + Zn(C₂H₅)₂ → C₂H₅* + ZnF(C₂H₅). Zn goes to a terminal F of the same Al atom. In r²SCAN+rVV10 this path's own products lie 1.2 eV above the saddle. It's on the prepared surface, which can rebuild to a lower form. Its own record lists a doubt.", "r²SCAN+rVV10": -0.75, "HSE06-D3(BJ)": -0.73, "rev-vdW-DF2": -0.45, "RPBE": 0.45, "ωB97M-V": -0.7}], "agreement": {"margin": 0.03, "all methods but RPBE": {"on_each_member's_sign": {"agree": 2, "disagree": 0}, "on_each_pair's_order": {"agree": 1, "disagree": 0}}, "all methods": {"on_each_member's_sign": {"agree": 0, "disagree": 2}, "on_each_pair's_order": {"agree": 0, "disagree": 1}}, "HSE06-D3(BJ) against r²SCAN+rVV10": {"on_each_member's_sign": {"agree": 2, "disagree": 0}, "on_each_pair's_order": {"agree": 1, "disagree": 0}, "mean_difference": 0.02, "mean_absolute_difference_as_percent_of_the_mean_size": 3.0, "mean_absolute_difference_in_changes_between_members_as_percent_of_their_mean_size": 0.0}, "rev-vdW-DF2 against r²SCAN+rVV10": {"on_each_member's_sign": {"agree": 2, "disagree": 0}, "on_each_pair's_order": {"agree": 1, "disagree": 0}, "mean_difference": 0.28, "mean_absolute_difference_as_percent_of_the_mean_size": 41.8, "mean_absolute_difference_in_changes_between_members_as_percent_of_their_mean_size": 25.0}, "ωB97M-V against r²SCAN+rVV10": {"on_each_member's_sign": {"agree": 2, "disagree": 0}, "on_each_pair's_order": {"agree": 1, "disagree": 0}, "mean_difference": 0.045, "mean_absolute_difference_as_percent_of_the_mean_size": 6.7, "mean_absolute_difference_in_changes_between_members_as_percent_of_their_mean_size": 6.3}, "RPBE against r²SCAN+rVV10": {"on_each_member's_sign": {"agree": 0, "disagree": 2}, "on_each_pair's_order": {"agree": 0, "disagree": 1}, "mean_difference": 1.09, "mean_absolute_difference_as_percent_of_the_mean_size": 163.4, "mean_absolute_difference_in_changes_between_members_as_percent_of_their_mean_size": 131.2}}}, {"quantity": "the adsorption energy, in eV", "methods_and_checks": ["A model of a step in thermal atomic layer etching. Materials and reagents are varied systematically, so this pair needn't be a known or workable etch. A star marks what is bound to the surface. Each gas is the one written molecule, though some would condense or form dimers, as those of Al and Ga do strongly. Plane-wave PAW DFT on slabs in the DFT code, with no zero-point terms. A learned potential proposed the structures, r²SCAN+rVV10 converged them, and any other method is a single point on those. This sort missed our check against the temperatures at which chlorosilanes begin to exchange Cl for F on fluoride powders, which tests only an order. Over 14 cases, the path's highest point over the free reagent in r²SCAN+rVV10 put 16 of 22 like pairs (73%) in the measured order, where the mark was 75% and chance gives 50%. No other reagent or sort of surface was tested. Si(CH₃)₄, which doesn't react, lay above SiCl₄ on 5 of the 5 fluorides that have both values, where the mark was 5 of 6. No single step's measured barrier was found. RPBE has no dispersion term, so can put a state that dispersion binds, as it does a large adsorbed molecule, far too high. The methods' agreement is therefore also counted without it. A search with twice the effort and another seed led DFT to a highest saddle or a product over 0.1 eV lower in 8 of 28 repeated cases (by up to 1.19 eV), and to another sort of outcome in 3. On bare oxides alone, it found a lower one in 4 of 7. "], "members": [{"member": "CH₃", "note": "F* + Zn(CH₃)₂ → CH₃* + ZnF(CH₃). It's on the prepared surface, which can rebuild to a lower form. Its own record lists a doubt.", "r²SCAN+rVV10": -0.69, "HSE06-D3(BJ)": -0.67, "rev-vdW-DF2": -0.44, "RPBE": 0.23, "ωB97M-V": -0.64}, {"member": "C₂H₅", "note": "F* + Zn(C₂H₅)₂ → C₂H₅* + ZnF(C₂H₅). It's on the prepared surface, which can rebuild to a lower form. Its own record lists a doubt.", "r²SCAN+rVV10": -0.81, "HSE06-D3(BJ)": -0.77, "rev-vdW-DF2": -0.51, "RPBE": 0.5, "ωB97M-V": -0.74}], "agreement": {"margin": 0.03, "all methods but RPBE": {"on_each_member's_sign": {"agree": 2, "disagree": 0}, "on_each_pair's_order": {"agree": 1, "disagree": 0}}, "all methods": {"on_each_member's_sign": {"agree": 0, "disagree": 2}, "on_each_pair's_order": {"agree": 0, "disagree": 1}}, "HSE06-D3(BJ) against r²SCAN+rVV10": {"on_each_member's_sign": {"agree": 2, "disagree": 0}, "on_each_pair's_order": {"agree": 1, "disagree": 0}, "mean_difference": 0.03, "mean_absolute_difference_as_percent_of_the_mean_size": 4.0, "mean_absolute_difference_in_changes_between_members_as_percent_of_their_mean_size": 16.7}, "rev-vdW-DF2 against r²SCAN+rVV10": {"on_each_member's_sign": {"agree": 2, "disagree": 0}, "on_each_pair's_order": {"agree": 1, "disagree": 0}, "mean_difference": 0.275, "mean_absolute_difference_as_percent_of_the_mean_size": 36.7, "mean_absolute_difference_in_changes_between_members_as_percent_of_their_mean_size": 41.7}, "ωB97M-V against r²SCAN+rVV10": {"on_each_member's_sign": {"agree": 2, "disagree": 0}, "on_each_pair's_order": {"agree": 1, "disagree": 0}, "mean_difference": 0.06, "mean_absolute_difference_as_percent_of_the_mean_size": 8.0, "mean_absolute_difference_in_changes_between_members_as_percent_of_their_mean_size": 16.7}, "RPBE against r²SCAN+rVV10": {"on_each_member's_sign": {"agree": 0, "disagree": 2}, "on_each_pair's_order": {"agree": 0, "disagree": 1}, "mean_difference": 1.11, "mean_absolute_difference_as_percent_of_the_mean_size": 148.7, "mean_absolute_difference_in_changes_between_members_as_percent_of_their_mean_size": 325.0}}}, {"quantity": "the reaction energy, in eV", "methods_and_checks": ["A model of a step in thermal atomic layer etching. Materials and reagents are varied systematically, so this pair needn't be a known or workable etch. A star marks what is bound to the surface. Each gas is the one written molecule, though some would condense or form dimers, as those of Al and Ga do strongly. Plane-wave PAW DFT on slabs in the DFT code, with no zero-point terms. A learned potential proposed the structures, r²SCAN+rVV10 converged them, and any other method is a single point on those. This sort missed our check against the temperatures at which chlorosilanes begin to exchange Cl for F on fluoride powders, which tests only an order. Over 14 cases, the path's highest point over the free reagent in r²SCAN+rVV10 put 16 of 22 like pairs (73%) in the measured order, where the mark was 75% and chance gives 50%. No other reagent or sort of surface was tested. Si(CH₃)₄, which doesn't react, lay above SiCl₄ on 5 of the 5 fluorides that have both values, where the mark was 5 of 6. No single step's measured barrier was found. RPBE has no dispersion term, so can put a state that dispersion binds, as it does a large adsorbed molecule, far too high. The methods' agreement is therefore also counted without it. A search with twice the effort and another seed led DFT to a highest saddle or a product over 0.1 eV lower in 8 of 28 repeated cases (by up to 1.19 eV), and to another sort of outcome in 3. On bare oxides alone, it found a lower one in 4 of 7. "], "members": [{"member": "CH₃", "note": "F* + Zn(CH₃)₂ → CH₃* + ZnF(CH₃). It's on the prepared surface, which can rebuild to a lower form. Its own record lists a doubt.", "r²SCAN+rVV10": 0.56, "HSE06-D3(BJ)": 0.5, "rev-vdW-DF2": 0.49, "RPBE": 0.54, "ωB97M-V": 0.53}, {"member": "C₂H₅", "note": "F* + Zn(C₂H₅)₂ → C₂H₅* + ZnF(C₂H₅). It's on the prepared surface, which can rebuild to a lower form. Its own record lists a doubt.", "r²SCAN+rVV10": 0.44, "HSE06-D3(BJ)": 0.35, "rev-vdW-DF2": 0.37, "RPBE": 0.57, "ωB97M-V": 0.38}], "agreement": {"margin": 0.03, "all methods but RPBE": {"on_each_member's_sign": {"agree": 2, "disagree": 0}, "on_each_pair's_order": {"agree": 1, "disagree": 0}}, "all methods": {"on_each_member's_sign": {"agree": 2, "disagree": 0}, "on_each_pair's_order": {"agree": 0, "disagree": 0, "too_close_to_tell": 1}}, "HSE06-D3(BJ) against r²SCAN+rVV10": {"on_each_member's_sign": {"agree": 2, "disagree": 0}, "on_each_pair's_order": {"agree": 1, "disagree": 0}, "mean_difference": -0.075, "mean_absolute_difference_as_percent_of_the_mean_size": 15.0, "mean_absolute_difference_in_changes_between_members_as_percent_of_their_mean_size": 25.0}, "rev-vdW-DF2 against r²SCAN+rVV10": {"on_each_member's_sign": {"agree": 2, "disagree": 0}, "on_each_pair's_order": {"agree": 1, "disagree": 0}, "mean_difference": -0.07, "mean_absolute_difference_as_percent_of_the_mean_size": 14.0, "mean_absolute_difference_in_changes_between_members_as_percent_of_their_mean_size": 0.0}, "ωB97M-V against r²SCAN+rVV10": {"on_each_member's_sign": {"agree": 2, "disagree": 0}, "on_each_pair's_order": {"agree": 1, "disagree": 0}, "mean_difference": -0.045, "mean_absolute_difference_as_percent_of_the_mean_size": 9.0, "mean_absolute_difference_in_changes_between_members_as_percent_of_their_mean_size": 25.0}, "RPBE against r²SCAN+rVV10": {"on_each_member's_sign": {"agree": 2, "disagree": 0}, "on_each_pair's_order": {"agree": 0, "disagree": 0, "too_close_to_tell": 1}, "mean_difference": 0.055, "mean_absolute_difference_as_percent_of_the_mean_size": 15.0, "mean_absolute_difference_in_changes_between_members_as_percent_of_their_mean_size": 125.0}}}]}